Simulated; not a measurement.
{"material": "amorphous SiO₂/largely crystalline HfO₂ with an oxide layer of 75% C and 25% Lu", "family": "dipole layers between amorphous silica and largely crystalline hafnia", "design": {"dopant": "Lu", "codopant": "C", "share": 75}, "added_cations_1e14_per_cm2": {"C": 5.44, "Lu": 1.81}, "method": "Learned potentials made this structure. NEP89 quenched the two films, and PET-MAD relaxed them, and then, with every mass set to 25 u, melted the middle of the stack at 5000 K, held it at 3200 K for 4.5 ps, cooled it to 1400 K in 9 ps and then to 100 K, and relaxed it. r²SCAN at 500 eV (PAW, Γ point, dipole correction) then relaxed it for up to 12 steps, towards 0.12 eV/Å. Atoms tagged 0 stayed where the potentials put them, and those tagged 2 moved as one body. The undoped stacks' and crystalline oxides' values were calculated beforehand in the DFT code, with the same PAW files. A threshold shift is the vacuum step of a blank, which is the same stack with a layer of HfO₂, less this stack's. In trials with C alone, no chain of bonds joined the silica to the hafnia in 12 of 16 cells. The shift of such a cell is that of two separate faces with the oxide between them, and not of a bonded gate stack. About half of the carbon was free CO₂.", "check_against_measurements": "This method missed its check: for six elements, differences between mean shifts were 0.32 V off, where 0.25 was allowed and predicting no change gives 0.44. That supports a large change's direction, and not its size. The other quantities are unchecked. No measured shift was compared for C. No measured shift was compared for Lu.", "limits": "There is no silicon channel, gate metal or fixed charge, and the layer was put at the interface by hand. The potentials have no explicit long-range electrostatics. PET-MAD's energies favour large dipoles more than r²SCAN's do, so it probably exaggerates differences between layers. The slab's free faces can set its gap. The melt's height is fixed by an assumed volume for each oxide, which the added thickness mostly repeats.", "note": "This is one small glass. Its step scatters from glass to glass by 0.6 to 1.2 V, depending on the layer, so only the mean of many is a prediction. A state's shares are as the DFT code divides it among the atoms, and another division would give other shares.", "zero_of_the_shifts": "The blank only adds HfO₂ to HfO₂, which should shift nothing, yet its vacuum step lies 0.26 ± 0.05 V from that of the stack with no layer, for an unknown cause. So the zero of these shifts is unsure by about that much, and those from the blank were mostly more negative than the measured ones.", "threshold_shift_of_all_cells_V": {"mean": -0.466, "standard_error": 0.112, "cells": 119, "mean_from_the_stack_with_no_layer": -0.196}, "r2SCAN": {"vacuum_step_hafnia_less_silica_eV": -0.115, "slab_gap_eV": 4.137, "highest_filled_state_shares": {"Si": 0.0, "O": 0.96, "Hf": 0.04, "C": 0.0, "Lu": 0.0}, "lowest_empty_state_shares": {"Si": 0.16, "O": 0.67, "Hf": 0.02, "C": 0.09, "Lu": 0.06}, "threshold_shift_V": -1.358, "largest_force_left_eV_per_angstrom": 0.713, "dopants": {"C": {"effective_coordination_number": 2.16, "oxygen_bond_angstrom": 1.183, "share_of_its_oxygens_on_Si": 0.0, "share_of_its_oxygens_on_Hf": 0.15}, "Lu": {"effective_coordination_number": 4.48, "oxygen_bond_angstrom": 2.173, "share_of_its_oxygens_on_Si": 0.3, "share_of_its_oxygens_on_Hf": 0.4}}, "Si_O_Si_bridges": 47, "oxygens_on_one_Si": 2, "O_O_bonds": 0}, "structure_from_the_learned_potentials": {"cell_angstrom": [10.5, 10.5, 30.0], "elements": "Si Si O O O O O Si O O Si O O O Si O O O Si O O Si Si O O O O Si O O O O Si O Si O Si O Si O O O O O Si O Si Si Si O O Si Si O O O O O O Si O O O O O Si O Si Si O Si O O O O Hf O Hf Hf Hf O O O O O O Hf Hf Hf O O O Hf Hf Hf O O O O O Hf O O O O Hf Hf O O Hf O Hf O O O Hf Hf O O O Hf Hf O O Hf O Hf Hf O Hf O Hf O O O O O O O O O O O O O O O O C O O O O C C C O O C Lu C O O O O Lu O", "tags": "00011101010000001100100100011011000111101101111110000000010110110001011022212212211211211212211211212222111122221212121212111122212211111111222211111111111111111111111", "positions_angstrom": [[7.484, 8.54, 6.189], [7.099, 0.85, 6.178], [1.597, 6.34, 5.847], [5.597, 0.388, 11.85], [5.484, 4.316, 12.172], [8.318, 0.017, 11.453], [4.735, 9.194, 8.856], [1.883, 9.399, 11.557], [6.748, 2.186, 5.312], [0.512, 10.266, 11.301], [2.865, 2.581, 6.314], [6.34, 3.605, 7.422], [8.898, 7.745, 6.236], [1.711, 3.65, 5.878], [1.023, 4.974, 6.489], [5.766, 0.5, 7.078], [2.87, 4.733, 12.745], [9.907, 3.985, 14.033], [5.43, 6.338, 5.953], [4.28, 2.982, 5.674], [7.078, 2.418, 11.077], [6.027, 9.98, 8.328], [9.657, 0.68, 8.008], [6.708, 1.932, 15.601], [5.428, 6.012, 7.568], [2.886, 7.628, 7.804], [1.308, 4.886, 8.091], [3.927, 3.865, 11.953], [1.19, 6.446, 10.358], [9.919, 5.189, 6.297], [6.684, 0.359, 9.488], [9.958, 3.046, 11.557], [6.574, 5.019, 8.205], [10.076, 2.051, 8.802], [5.82, 3.424, 5.881], [1.551, 2.826, 10.111], [6.944, 0.798, 11.001], [3.838, 2.299, 12.517], [0.332, 7.11, 11.56], [6.456, 7.503, 5.523], [3.663, 1.21, 10.142], [9.942, 4.595, 9.646], [7.07, 8.876, 7.738], [1.373, 8.062, 12.389], [6.77, 4.015, 11.239], [6.593, 4.737, 9.796], [9.486, 4.301, 12.515], [4.047, 0.912, 11.709], [9.567, 9.718, 10.728], [3.097, 2.569, 7.914], [2.08, 8.963, 5.718], [1.762, 10.338, 6.548], [2.645, 7.499, 6.199], [8.332, 1.097, 7.198], [2.472, 10.2, 7.992], [7.482, 9.965, 5.378], [10.321, 6.966, 8.248], [2.502, 8.83, 10.183], [4.007, 6.961, 5.51], [0.46, 5.758, 9.12], [3.013, 10.291, 12.295], [2.395, 1.121, 5.794], [9.489, 10.02, 9.138], [3.844, 3.788, 10.298], [0.201, 0.15, 6.878], [9.241, 6.435, 7.126], [7.943, 5.784, 7.818], [10.474, 3.075, 9.998], [3.154, 8.936, 8.726], [9.639, 8.09, 11.014], [3.034, 2.603, 9.525], [5.884, 4.93, 5.225], [5.608, 4.236, 22.758], [5.61, 7.736, 22.752], [8.135, 0.743, 22.952], [7.912, 8.873, 17.588], [8.132, 7.741, 22.949], [4.351, 0.736, 24.336], [5.704, 7.689, 20.55], [9.601, 4.239, 24.347], [2.881, 7.733, 22.942], [1.645, 6.179, 21.16], [7.55, 2.515, 20.956], [0.36, 0.749, 22.754], [9.447, 5.849, 20.448], [5.704, 4.176, 19.764], [4.352, 4.234, 24.341], [4.034, 9.149, 17.626], [2.774, 7.76, 20.554], [5.641, 2.488, 24.715], [10.37, 5.779, 12.414], [0.357, 4.236, 22.764], [9.601, 7.739, 24.336], [4.033, 4.261, 20.714], [0.761, 5.085, 19.704], [3.202, 2.482, 24.77], [9.754, 9.278, 20.414], [7.052, 6.193, 21.152], [0.393, 9.491, 24.698], [4.248, 6.307, 21.018], [1.769, 9.487, 23.231], [0.359, 7.735, 22.754], [2.885, 0.739, 22.945], [3.202, 9.484, 24.756], [3.355, 1.214, 15.937], [0.697, 9.934, 19.256], [7.212, 0.647, 20.269], [6.738, 7.903, 10.786], [8.451, 5.994, 24.769], [9.604, 0.74, 24.339], [5.612, 0.746, 22.756], [1.765, 2.486, 23.244], [8.915, 7.327, 16.691], [5.64, 9.487, 24.703], [2.913, 10.425, 18.822], [7.017, 5.989, 23.241], [3.66, 0.504, 20.678], [8.132, 4.24, 22.961], [7.484, 7.793, 19.218], [3.202, 5.989, 24.767], [8.789, 7.657, 20.854], [7.02, 9.491, 23.239], [10.177, 3.326, 19.586], [10.213, 9.303, 17.619], [0.754, 7.644, 17.0], [10.272, 3.028, 17.36], [4.35, 7.734, 24.331], [1.765, 5.984, 23.243], [8.454, 9.49, 24.767], [7.656, 4.403, 20.062], [0.391, 5.991, 24.715], [7.017, 2.49, 23.246], [1.89, 9.628, 21.075], [1.488, 7.985, 19.007], [7.098, 9.271, 21.175], [2.612, 4.455, 19.375], [7.964, 0.158, 18.584], [8.01, 4.607, 18.203], [0.382, 5.848, 17.946], [4.334, 9.104, 21.108], [8.453, 2.489, 24.775], [5.641, 5.988, 24.708], [0.393, 2.486, 24.718], [2.881, 4.235, 22.958], [5.374, 0.766, 19.734], [7.981, 4.679, 12.098], [5.965, 9.097, 17.042], [0.676, 6.352, 15.436], [10.429, 2.578, 18.518], [7.189, 5.118, 15.256], [2.619, 8.379, 16.567], [3.211, 2.406, 21.119], [0.376, 1.4, 18.774], [9.986, 9.091, 14.288], [5.723, 7.682, 11.302], [6.066, 5.426, 15.285], [4.304, 7.769, 18.976], [2.32, 3.21, 15.389], [7.398, 1.013, 15.669], [9.252, 5.198, 16.672], [2.835, 2.203, 15.661], [4.712, 7.455, 11.821], [8.096, 0.083, 15.713], [9.062, 8.684, 13.728], [4.955, 5.726, 15.312], [1.305, 4.989, 14.108], [0.413, 9.493, 14.86]]}, "structure_after_r2SCAN": {"cell_angstrom": [10.5, 10.5, 30.0], "elements": "Si Si O O O O O Si O O Si O O O Si O O O Si O O Si Si O O O O Si O O O O Si O Si O Si O Si O O O O O Si O Si Si Si O O Si Si O O O O O O Si O O O O O Si O Si Si O Si O O O O Hf O Hf Hf Hf O O O O O O Hf Hf Hf O O O Hf Hf Hf O O O O O Hf O O O O Hf Hf O O Hf O Hf O O O Hf Hf O O O Hf Hf O O Hf O Hf Hf O Hf O Hf O O O O O O O O O O O O O O O O C O O O O C C C O O C Lu C O O O O Lu O", "tags": "00011101010000001100100100011011000111101101111110000000010110110001011022212212211211211212211211212222111122221212121212111122212211111111222211111111111111111111111", "positions_angstrom": [[7.484, 8.54, 6.189], [7.099, 0.85, 6.178], [1.597, 6.34, 5.847], [5.612, 0.373, 11.847], [5.471, 4.335, 12.16], [8.34, 0.022, 11.444], [4.735, 9.194, 8.856], [1.903, 9.4, 11.567], [6.748, 2.186, 5.312], [0.545, 10.277, 11.273], [2.865, 2.581, 6.314], [6.34, 3.605, 7.422], [8.898, 7.745, 6.236], [1.711, 3.65, 5.878], [1.023, 4.974, 6.489], [5.766, 0.5, 7.078], [2.828, 4.695, 12.736], [9.836, 4.032, 14.024], [5.43, 6.338, 5.953], [4.28, 2.982, 5.674], [7.057, 2.415, 11.067], [6.027, 9.98, 8.328], [9.657, 0.68, 8.008], [6.61, 2.272, 15.624], [5.428, 6.012, 7.568], [2.886, 7.628, 7.804], [1.308, 4.886, 8.091], [3.918, 3.862, 11.95], [1.212, 6.45, 10.34], [9.919, 5.189, 6.297], [6.698, 0.342, 9.489], [9.969, 3.057, 11.558], [6.574, 5.019, 8.205], [10.076, 2.051, 8.802], [5.82, 3.424, 5.881], [1.556, 2.791, 10.11], [6.954, 0.791, 11.004], [3.872, 2.296, 12.51], [0.374, 7.11, 11.564], [6.456, 7.503, 5.523], [3.692, 1.21, 10.137], [9.953, 4.588, 9.636], [7.07, 8.876, 7.738], [1.419, 8.056, 12.371], [6.759, 4.017, 11.231], [6.577, 4.728, 9.783], [9.485, 4.336, 12.492], [4.068, 0.905, 11.706], [9.597, 9.728, 10.73], [3.097, 2.569, 7.914], [2.08, 8.963, 5.718], [1.762, 10.338, 6.548], [2.645, 7.499, 6.199], [8.332, 1.097, 7.198], [2.472, 10.2, 7.992], [7.482, 9.965, 5.378], [10.321, 6.966, 8.248], [2.537, 8.829, 10.193], [4.007, 6.961, 5.51], [0.462, 5.758, 9.124], [3.027, 10.302, 12.297], [2.395, 1.121, 5.794], [9.494, 10.018, 9.133], [3.833, 3.79, 10.294], [0.201, 0.15, 6.878], [9.241, 6.435, 7.126], [7.943, 5.784, 7.818], [10.482, 3.07, 10.005], [3.154, 8.936, 8.726], [9.676, 8.108, 11.034], [3.042, 2.593, 9.528], [5.884, 4.93, 5.225], [5.445, 4.668, 22.294], [5.447, 8.169, 22.287], [7.972, 1.175, 22.488], [7.788, 9.23, 17.155], [7.969, 8.173, 22.485], [4.188, 1.168, 23.871], [5.564, 8.123, 20.082], [9.438, 4.671, 23.883], [2.718, 8.165, 22.478], [1.468, 6.643, 20.69], [7.4, 2.928, 20.527], [0.198, 1.181, 22.29], [9.26, 6.166, 20.13], [5.522, 4.616, 19.322], [4.19, 4.666, 23.877], [3.894, 9.552, 17.136], [2.647, 8.194, 20.085], [5.478, 2.92, 24.251], [10.368, 5.785, 12.373], [0.194, 4.669, 22.3], [9.438, 8.172, 23.872], [3.85, 4.712, 20.263], [0.576, 5.462, 19.334], [3.039, 2.914, 24.306], [9.642, 9.628, 19.912], [6.886, 6.637, 20.704], [0.23, 9.923, 24.234], [4.092, 6.749, 20.576], [1.606, 9.919, 22.767], [0.196, 8.167, 22.289], [2.722, 1.172, 22.481], [3.039, 9.916, 24.292], [3.724, 1.067, 15.53], [0.572, 10.327, 18.774], [7.118, 1.052, 19.813], [6.586, 7.829, 11.068], [8.288, 6.426, 24.305], [9.442, 1.172, 23.875], [5.449, 1.179, 22.292], [1.602, 2.919, 22.78], [8.696, 7.66, 16.18], [5.478, 9.92, 24.239], [2.842, 10.865, 18.339], [6.854, 6.421, 22.776], [3.544, 0.937, 20.209], [7.97, 4.672, 22.497], [7.383, 8.154, 18.764], [3.04, 6.421, 24.303], [8.663, 8.03, 20.43], [6.857, 9.923, 22.775], [10.306, 3.536, 19.183], [10.052, 9.633, 17.161], [0.658, 8.036, 16.544], [10.477, 3.661, 16.944], [4.187, 8.166, 23.866], [1.602, 6.416, 22.779], [8.291, 9.922, 24.303], [7.453, 4.806, 19.709], [0.229, 6.423, 24.251], [6.854, 2.922, 22.782], [1.746, 10.07, 20.586], [1.475, 8.493, 18.457], [6.973, 9.682, 20.699], [2.455, 4.955, 18.912], [7.85, 0.55, 18.117], [7.974, 4.847, 17.879], [0.092, 6.446, 17.734], [4.194, 9.536, 20.642], [8.29, 2.921, 24.31], [5.478, 6.42, 24.243], [0.23, 2.918, 24.254], [2.719, 4.668, 22.494], [5.285, 1.201, 19.308], [7.981, 4.685, 12.05], [5.85, 9.507, 16.613], [0.631, 6.421, 15.246], [10.544, 2.984, 18.023], [7.062, 5.227, 15.025], [2.486, 8.789, 16.027], [3.052, 2.843, 20.641], [0.368, 1.748, 18.026], [9.173, 8.552, 14.108], [5.67, 7.73, 11.778], [5.914, 5.182, 15.211], [4.191, 8.2, 18.517], [2.417, 2.959, 15.231], [7.289, 1.355, 15.466], [9.169, 5.541, 16.346], [3.068, 2.009, 15.381], [4.751, 7.624, 12.48], [7.986, 0.447, 15.24], [8.238, 8.152, 13.546], [4.767, 5.119, 15.376], [1.312, 4.853, 14.217], [-0.312, 9.061, 14.437]]}, "run_times": ["melt and quench of 2 cells with the learned potential PET-MAD, 64 runs (167 atoms): 2,391 to 5,762 s each on 4 vCPUs (AMD EPYC, Intel Xeon).", "r²SCAN relaxation, 122 runs (167 atoms): 195 to 1,183 s each on 16 vCPUs (AMD EPYC, Intel Xeon).", "HSE06 single point, 4 runs (167 atoms): 502 to 599 s each on 16 vCPUs (AMD EPYC).", "r²SCAN relaxation (167 atoms): 534 s on 16 vCPUs (AMD EPYC)."]}